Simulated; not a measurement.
{"formula": "La2Ir4GeAs3", "space_group": "P-4m2", "property": "Mössbauer parameters", "of": {"nucleus": "193Ir"}, "method": {"name": "r²SCAN", "program": "dft", "known_error": "These runs use's own PAW data, which differ from the ground state's."}, "notes": ["Spin–orbit coupling is left out, which can move the gradients at and beside Ir. In our tests it moved some heavy elements' by next to nothing, and Bi's in Bi₂Se₃ by over half.", "Where the asymmetry is near 1, the signs and Vzz's axis say little.", "The line was fitted to shifts from −2.26 to +0.26 mm/s, so one outside that range may be further off."], "values": {"sites": {"Ir1": {"isomer_shift_mm_per_s": -1.21, "quadrupole_splitting_mm_per_s": -2.58, "Vzz_1e21_V_per_m2": -16.7, "asymmetry": 0, "Vzz_axis": "along c"}, "Ir2": {"isomer_shift_mm_per_s": -1.22, "quadrupole_splitting_mm_per_s": -2.51, "Vzz_1e21_V_per_m2": -16.3, "asymmetry": 0, "Vzz_axis": "along c"}, "Ir3": {"isomer_shift_mm_per_s": 0.3, "quadrupole_splitting_mm_per_s": -0.24, "Vzz_1e21_V_per_m2": -1.38, "asymmetry": 0.86, "Vzz_axis": "along c (towards a neighbouring As)"}}, "mean_isomer_shift_mm_per_s": -0.46}, "structure": {"cell": {"a": 4.284, "c": 10.142}, "sites": [["La", "2g", 0, 0.5, 0.2554], ["Ir", "1a", 0, 0, 0], ["Ir", "1b", 0.5, 0.5, 0], ["Ir", "2g", 0, 0.5, 0.6211], ["Ge", "1c", 0.5, 0.5, 0.5], ["As", "1d", 0, 0, 0.5], ["As", "2g", 0, 0.5, 0.8625]], "relaxed_in": "r²SCAN", "starting_structure": "a calculated one from the Alexandria database"}, "ground_state": {"method": "r²SCAN", "program": "dft", "energy_above_hull_meV_per_atom": 29, "magnetic_order": "none"}, "notes_on_the_results": {"notes": ["The parameters are for atoms at rest. Velocities are for the γ ray of 73 keV. The splitting has the sign of eQVzz, for the ground level's tabulated quadrupole moment Q of +751 mb (Stone, IAEA, INDC(NDS)-0833, 2021). A site's number counts its element's sites in the structure's order.", "By Löwdin's projections in the DFT code, Ir1's d orbitals hold 8.07 electrons, and dxy + dx²−y² − (dxz + dyz)/2 − dz² is −0.19, with z along the axis of Vzz; Ir2's d orbitals hold 8.07 electrons, and dxy + dx²−y² − (dxz + dyz)/2 − dz² is −0.19, with z along the axis of Vzz; Ir3's d orbitals hold 8.11 electrons, and dxy + dx²−y² − (dxz + dyz)/2 − dz² is −0.09, with z along the axis of Vzz. These counts move charge from anions to cations, so they compare only between sites with like neighbours, and to about 0.03 electron. A positive imbalance makes Vzz more positive, but uneven p orbitals, which aren't counted, often outweigh it.", "The isomer shift is against Ir metal, from the density at the nucleus by a straight line that is fitted to the measured shifts of 7 sites. So few sites make the known error itself unsure, and five of them are complex ions, which we calculated in salts of our own choice."]}, "run_times": {"this_property": ["r²SCAN single point with electric field gradients (10 atoms, 2,250 k-points): 5.2 min on 4 vCPUs (Intel Xeon).", "r²SCAN single point with electric field gradients on a coarser k-mesh as a check (10 atoms, 968 k-points): 2.1 min on 4 vCPUs (Intel Xeon).", "r²SCAN single point (10 atoms, 486 k-points): 44 s on 4 vCPUs (AMD EPYC).", "Together these used 32 vCPU-minutes."]}}